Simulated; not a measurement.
{"formula": "Ag2Ga2Te3Se", "space_group": "C2", "property": "point defect", "of": {"defect": "Se vacancy"}, "method": {"name": "HSE06 supercell at one k-point, with the atoms held where r²SCAN+rVV10 left them after a search in PBEsol, and corrected for its size", "program": "VASP 6.6.1, with our DFT code for the band gap and the permittivities, and pydefect 0.10.1 for the correction", "known_error": "Seven anion vacancies' levels were 0.5 eV from measured ones on average."}, "notes": ["Charges from +2 to −2 were calculated, in a supercell of 48 atoms whose images lie 11.6 Å apart. There, at one mean-value k-point, away from Γ, VASP relaxed 13 defect structures with PBEsol, and then, with r²SCAN+rVV10, the best at each charge that the defect held. A relaxation stops, often at its first step in the second functional, once it is predicted to gain under 4 meV more in the first or 8 meV in the second, and that gain is counted. One that runs out of steps may have up to 50 meV left. The size correction (after Kumagai and Oba) uses a static permittivity of 11.6 to 12.0 by axis.", "Only the nearest neighbours are listed, so longer bonds may be left out.", "The remaining notes are on the crystal's structure and ground state.", "r²SCAN+rVV10 puts Cu's and Ag's filled d levels too high, so such a compound's gap is typically 0.6 to 1.1 eV too narrow, and can close.", "With spin–orbit coupling a gap in r²SCAN+rVV10 is usually too narrow, so it needn't be nearer the real one than the gap without."], "caution": "Some of these results are doubtful; see the notes after them.", "structure": {"cell": {"a": 13.197, "b": 6.291, "c": 6.198, "beta": 117.02}, "sites": [["Ag", "4c", 0.1179, 0, 0.857], ["Ga", "4c", 0.1218, 0.4778, 0.3822], ["Te", "2a", 0, 0.7118, 0], ["Te", "4c", 0.2499, 0.7345, 0.7341], ["Se", "2b", 0, 0.2663, 0.5]], "relaxed_in": "r²SCAN+rVV10", "starting_structure": "a calculated one from the Open Quantum Materials Database"}, "values": {"host_band_gap_eV": 1.26, "stable_charges": [2, 0, -1, -2], "transition_levels": [{"charges": "+2/0", "above_valence_band_eV": 0.24, "below_conduction_band_eV": 1.02}, {"charges": "0/-1", "above_valence_band_eV": 0.83, "below_conduction_band_eV": 0.42}, {"charges": "-1/-2", "above_valence_band_eV": 1.09, "below_conduction_band_eV": 0.17}]}, "ground_state": {"method": "r²SCAN+rVV10", "program": "our DFT code", "energy_above_hull_meV_per_atom": 9, "magnetic_order": "none"}, "notes_on_the_results": {"notes": ["VASP then ran HSE06 on five of the defect's structures and on the perfect cell, with the atoms held. Those are the states that were stable in r²SCAN or might become so, and the hybrid hasn't tested any other charge. The valence-band top is the perfect cell's highest level, moved by r²SCAN's step from its k-point to the true top, and the gap of 1.3 eV is HSE06's by our DFT code. These values leave out spin–orbit coupling, which narrows the ground state's gap by 0.14 eV.", "As the Fermi level rises through the gap, the defect's charge goes from +2 to 0, then −1, then −2. (+2/0) lies 0.24 eV above the valence-band top and 1.02 eV below the conduction-band bottom. It takes more than one electron at once (negative U), and there the charge +1 lies 0.75 eV higher. (0/−1) lies 0.83 eV above the valence-band top and 0.42 eV below the conduction-band bottom. (−1/−2) lies 1.09 eV above the valence-band top and 0.17 eV below the conduction-band bottom.", "Counting from the valence-band top, the study from r²SCAN+rVV10's energies, in the same gap, has (+2/0) at 0.11 eV; (0/−1) at 0.47 eV; (−1/−2) at 1.09 eV.", "At a charge of +2, its 2 nearest Ga (at first 2.44 Å away) move about 0.75 Å outwards, and its 2 nearest Ag (at first 2.65 Å away) move about 0.7 Å outwards. At a charge of 0, its 2 nearest Ga (at first 2.44 Å away) move about 0.6 Å inwards, and its 2 nearest Ag (at first 2.65 Å away) move about 0.65 Å outwards. At a charge of −1, with one unpaired electron and 53% of the atoms' spin on two Ga and two Te, one Ag atom nearby moves 1.1 Å towards the site, and then has 1 Ag at 2.73 Å, 2 Ga at 2.76 to 2.91 Å and 2 Te at 2.94 to 3.02 Å, while one other Ag atom moves 1.1 Å towards the site. At a charge of −2, one Ag atom nearby moves 1.1 Å towards the site, and then has 2 Ga at 2.69 to 2.89 Å, 1 Ag at 2.74 Å and 2 Te at 2.93 to 3.06 Å, while one other Ag atom moves 1.1 Å towards the site.", "That near the valence-band top, and at so high a charge, (+2/0) may not lie in the gap at all, given the error of the correction for the cell's size. That near the conduction-band bottom, and at so high a charge, (−1/−2) may not lie in the gap at all, given the error of the correction for the cell's size."]}, "run_times": {"this_property": ["Our DFT code, r²SCAN single point, 2 runs (8 atoms): 12 s (48 k-points) and 27 s (180 k-points) on 4 vCPUs (AMD EPYC).", "Our DFT code, r²SCAN single point with band energies (8 atoms, 120 k-points, bands at 157 k-points): 16 s on 16 vCPUs (AMD EPYC).", "Our DFT code, r²SCAN single point with band energies, 2 runs (8 atoms): 22 s (120 k-points, bands at 5 k-points) and 23 s (75 k-points, bands at 4 k-points) on 4 vCPUs (AMD EPYC).", "Our DFT code, HSE06 single point with band energies (8 atoms, 75 k-points, bands at 1 k-point): 2.2 min on 16 vCPUs (AMD EPYC).", "Our DFT code, HSE06 single point (8 atoms, 75 k-points): 2.1 min on 16 vCPUs (AMD EPYC).", "Our DFT code, r²SCAN DFPT Γ-point phonons, permittivity and Born charges with their ground state (8 atoms, 180 k-points, further k-points of its own for the field's response): 4.6 min on 16 vCPUs (AMD EPYC).", "pydefect, finite-size charge corrections, 18 runs: 2 to 3 s each on 4 vCPUs, summing to 44 s.", "Its runs, timed or not, include those on the perfect crystal, and the semilocal search for the defect's structures."]}}